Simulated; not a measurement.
{"property": "formation energy and charge levels of a defect in a 2D semiconductor or insulator", "host": "monolayer MoS₂ (2H)", "formula": "MoS2", "defect": "Ca on a site of S", "symbol": "Ca_S", "series": ["Atoms on a site of S, in monolayer MoS₂, with what is put in changing", "Monolayers with Ca on the site of an anion, with the host changing"], "method": "Plane-wave PAW DFT in our DFT code, on a free-standing monolayer that repeats only in its plane, with no symmetry and no vibrations. r²SCAN+rVV10 made 89 rough relaxations in a cell of 48 sites at one k-point, from different sites, remade bonds, random moves and net spins, and from the lowest neutral shapes among 120 relaxations in a learned potential. The search had no starts from the learned potential PET-MAD. In 3,051 other cases its starts gave a neutral form over 0.1 eV (4% of a typical gap) below the other first starts' in 1.0%, and such a form of another defect in 2.4%. That test covered only neutral states. r²SCAN+rVV10 relaxed the lowest few at each charge in the main cell of 108 sites at Γ, and HSE06, which has no dispersion here, relaxed the lowest few of those, and each charge's shape at the next. r²SCAN+rVV10 also tried HSE06's lowest. rev-vdW-DF2 relaxed only r²SCAN+rVV10's lowest, or failing that HSE06's. Each of these three functionals has its own lattice, which is held. Forces were brought under 0.025 eV/Å. The charges from −2 to +2 were tried. The screened hybrid is a single point on HSE06's structure. It is r²SCAN with a share of exact exchange that follows the sheet's calculated screening, from 6% at short range to 100% at long range. Spin–orbit coupling is only in the values that name it, which are single points with any moment along the normal. Each listed charge's lowest state in the main cell was tested by our DFT code's search for lower electronic states. A charged cell is corrected to a lone defect by our own form of the dielectric-slab correction (after Komsa and others, Phys. Rev. X 4, 031044), with r²SCAN+rVV10's static polarisabilities and the far atoms' potentials.", "lab_check_and_known_error": "This kind missed its lab check for levels, sites and ionisation energies, and passed it for the type of doping. The levels were measured by tunnelling in Mo and W dichalcogenides on substrates, while these sheets are free, and are themselves uncertain by 0.1 to 0.35 eV. With spin–orbit shifts added, HSE06's one-electron levels missed 21 measured depths by 0.30 eV on average (14% of the gap, against a mark of 10%), mostly by being shallower, and ordered 87% of clearly different pairs rightly. Its charge transition levels missed 12 by 0.29 eV (15%), the screened hybrid's by 0.27 (14%), and both ordered only 55% rightly. HSE06 had the measured type of doping in 24 of 26 cases, and the site, shape or spin in 10 of 14, some of them measured on thicker crystals, and two hosts' ionisation energies missed by 3% on average. Before doubtful measurements were set aside those were 25 of 29, 10 of 15 and, for three hosts, 6%. No formation energy was checked against a measurement. In r²SCAN+rVV10, and mostly in Mo and W dichalcogenides, a cell about twice as large moved formation energies and levels by 0.02 eV on average (under 1% of the mean energy or gap), though a shallow carrier's can move by 0.2. In that functional VASP repeated 49 formation energies to 0.02 eV on average (0.7% of their mean size), and 99 levels to under 0.01 eV (0.3% of the gap). In 59 cases from across this kind, a search with three times the starts found an HSE06 state that was over 0.1 eV lower (4% of a typical gap) at 10 of 195 charges, by up to 0.85 eV, though at none in a Mo or W dichalcogenide.", "definitions": "A defect counts as named while its guests stay near their sites and no other atom leaves its own by most of a bond. Other defects of the same atoms, such as swaps, weren't searched in full. Charge transition levels are thermodynamic, between the lowest shapes and spins found at each charge, and include the weakly screened energy of charging a sheet in vacuum. Of the band gaps, only the screened hybrid's and G₀W₀'s have that energy too, so a level just beyond another method's edge (a negative depth) can be inside a free sheet's gap. The screened hybrid's depths can be a few tenths of an eV too large, as its gap is mostly wider than G₀W₀'s and lacks spin–orbit coupling. A substrate or a dielectric would narrow the gap, and make donors and acceptors shallower. A carrier spreads over the cell if its mean weight on the outer half of the atoms is over 60% of that on all. A charge that is only such a carrier isn't counted, and a method that doesn't hold a charge has no value for its levels. A defect that is positive at mid-gap acts as a donor, and one that is negative as an acceptor, while a neutral one may still be a deep trap. There two charges are given where a level lies within 0.1 eV, and a neutral defect's spread carrier counts as given up. The screening length is 2π times the in-plane polarisability. One-electron levels are Kohn–Sham eigenvalues above that method's valence band, aligned by the far atoms with no charge correction. They're among the ten bands on either side of the last filled one, less those that spread over the cell. Without spin or spin–orbit coupling each holds two electrons. HSE06's solid reservoirs have r²SCAN+rVV10's cells, which are scaled to its own minimum unless they hold layers, chains or molecules. In a limit that is rich in one of the host's elements, the monolayer sets the other's, and no further compound is considered. A method in which the monolayer is unstable against its elements has no such limits. Heights count from the bent sheet, and nearest atoms are in Å from the defect's middle, with z along the normal. Moments are Hirshfeld's. A small v is a vacancy.", "notes": ["In r²SCAN+rVV10 the level to the charge -2 lies well inside the conduction band, and isn't listed.", "In HSE06 the charge -1 is stable over less than 0.15 eV, which is within the method's error."], "host_values": {"lattice_constants_Å": {"HSE06": [3.15], "r²SCAN+rVV10": [3.172], "rev-vdW-DF2": [3.17]}, "bonds_in_HSE06_Å": {"Mo–S": [2.39]}, "band_gap_eV": {"HSE06": 2.22, "screened hybrid": 2.75, "r²SCAN+rVV10": 1.77, "rev-vdW-DF2": 1.73, "r²SCAN+rVV10 with spin–orbit coupling": 1.73, "G₀W₀ from r²SCAN, on HSE06's structure": 2.49}, "valence_band_from_the_vacuum_eV": {"HSE06": -6.38, "screened hybrid": -6.66, "r²SCAN+rVV10": -6.16, "rev-vdW-DF2": -6.16, "r²SCAN+rVV10 with spin–orbit coupling": -6.12}, "static_screening_length_in_r²SCAN+rVV10_Å": 42.2, "formation_energy_eV_per_formula_unit": {"HSE06": -2.92, "r²SCAN+rVV10": -2.78, "rev-vdW-DF2": -2.68}}, "formation_energy_when_neutral_eV": {"from fcc Ca and α-S": {"HSE06": 0.96, "r²SCAN+rVV10": 0.92, "rev-vdW-DF2": 1.1}, "on the two limits": "They are lower bounds, since a guest's own compounds with the host's elements may form first, which can raise them by several eV.", "Mo-rich, with Ca from fcc Ca": {"HSE06": -0.5, "r²SCAN+rVV10": -0.47, "rev-vdW-DF2": -0.24}, "S-rich, with Ca from fcc Ca": {"HSE06": 0.96, "r²SCAN+rVV10": 0.92, "rev-vdW-DF2": 1.1}}, "charge_with_the_Fermi_level_at_mid_gap": {"HSE06": "0", "screened hybrid": "0", "r²SCAN+rVV10": "0", "rev-vdW-DF2": "0"}, "charges_stable_within_the_gap": {"HSE06": [1, 0, -1], "screened hybrid": [1, 0, -1]}, "charge_transition_levels": [{"transition": "(+2/+1)", "from_the_vacuum_eV": {"HSE06": -6.71, "screened hybrid": -6.71, "r²SCAN+rVV10": -6.71, "rev-vdW-DF2": -6.67, "r²SCAN+rVV10 with spin–orbit coupling": -6.7}, "above_the_valence_band_eV": {"HSE06": -0.33, "screened hybrid": -0.05, "r²SCAN+rVV10": -0.55, "rev-vdW-DF2": -0.51, "r²SCAN+rVV10 with spin–orbit coupling": -0.58}, "below_the_conduction_band_eV": {"HSE06": 2.55, "screened hybrid": 2.8, "r²SCAN+rVV10": 2.32, "rev-vdW-DF2": 2.24, "r²SCAN+rVV10 with spin–orbit coupling": 2.31}}, {"transition": "(+1/0)", "from_the_vacuum_eV": {"HSE06": -5.69, "screened hybrid": -5.67, "r²SCAN+rVV10": -5.67, "rev-vdW-DF2": -5.64, "r²SCAN+rVV10 with spin–orbit coupling": -5.67}, "above_the_valence_band_eV": {"HSE06": 0.69, "screened hybrid": 0.99, "r²SCAN+rVV10": 0.49, "rev-vdW-DF2": 0.52, "r²SCAN+rVV10 with spin–orbit coupling": 0.45}, "below_the_conduction_band_eV": {"HSE06": 1.54, "screened hybrid": 1.76, "r²SCAN+rVV10": 1.28, "rev-vdW-DF2": 1.21, "r²SCAN+rVV10 with spin–orbit coupling": 1.28}}, {"transition": "(0/-1)", "from_the_vacuum_eV": {"HSE06": -4.3, "screened hybrid": -4.3, "r²SCAN+rVV10": -4.36, "rev-vdW-DF2": -4.51, "r²SCAN+rVV10 with spin–orbit coupling": -4.36}, "above_the_valence_band_eV": {"HSE06": 2.08, "screened hybrid": 2.36, "r²SCAN+rVV10": 1.8, "rev-vdW-DF2": 1.65, "r²SCAN+rVV10 with spin–orbit coupling": 1.76}, "below_the_conduction_band_eV": {"HSE06": 0.14, "screened hybrid": 0.39, "r²SCAN+rVV10": -0.03, "rev-vdW-DF2": 0.08, "r²SCAN+rVV10 with spin–orbit coupling": -0.03}}], "agreement_of_the_methods": "HSE06, r²SCAN+rVV10 and rev-vdW-DF2 agree on the sign of the formation energy from the elements, and span 0.18 eV, or 16% of the largest. HSE06, screened hybrid, r²SCAN+rVV10 and rev-vdW-DF2 agree on its charge at mid-gap. From the vacuum, the 4 functionals' (+2/+1) levels span 0.04 eV, or 2% of HSE06's gap. From the vacuum, the 4 functionals' (+1/0) levels span 0.05 eV, or 2% of HSE06's gap. From the vacuum, the 4 functionals' (0/-1) levels span 0.21 eV, or 9% of HSE06's gap.", "states": [{"charge": 2, "method": "HSE06", "net_spin_μB": 0, "structure": "One Ca lies 1.26 Å outwards and 0.59 Å sideways from a site of S, with 4 S at 2.84 (×2) and 3.33 (×2) Å and 3 Mo at 3.27 (×2) and 3.71 Å.", "Bader_charges_e": ["Ca +1.60"], "one_electron_levels_in_the_gap_eV": {"HSE06": ["1.20: empty, 66% on Mo, 28% on S, 7% on Ca", "1.26: empty, 65% on Mo, 29% on S, 6% on Ca"], "r²SCAN+rVV10 with spin–orbit coupling": ["0.67 (×2): empty", "0.75 (×2): empty"]}, "charge_correction_eV": 3.56, "nearest_atoms": ["Ca 0.25 -0.15 2.73", "Mo -1.79 1.03 -0.14", "Mo -0.25 -1.61 -0.16", "Mo 1.27 1.02 -0.16", "S 1.28 -2.49 1.49", "S 2.80 0.14 1.49", "S 1.25 2.77 1.48", "S -1.78 -2.47 1.48", "S -1.78 2.79 1.47", "S -3.31 0.15 1.47", "S -0.26 0.15 -1.72"]}, {"charge": 1, "method": "HSE06", "net_spin_μB": 1, "structure": "One Ca lies 1.05 Å outwards and 0.39 Å sideways from a site of S, with 4 S at 2.90 (×2), 3.24 and 3.26 Å and 3 Mo at 3.17 (×2) and 3.40 Å.", "largest_moments_μB": ["Mo 0.50", "Mo 0.49", "Mo -0.14", "Ca 0.06", "Mo -0.06"], "Bader_charges_e": ["Ca +1.55"], "one_electron_levels_in_the_gap_eV": {"HSE06": ["0.37: up, filled, 65% on Mo, 29% on S, 6% on Ca", "1.49: up, empty, 66% on Mo, 27% on S, 8% on Ca", "1.56: down, empty, 65% on Mo, 27% on S, 8% on Ca", "1.68: down, empty, 64% on Mo, 28% on S, 9% on Ca"], "r²SCAN+rVV10 with spin–orbit coupling": ["0.38: filled", "0.97: empty", "1.04: empty", "1.13: empty"]}, "charge_correction_eV": 0.98, "nearest_atoms": ["Ca 0.17 -0.09 2.50", "Mo -1.68 0.96 -0.15", "Mo -0.21 -1.71 -0.20", "Mo 1.37 1.03 -0.20", "S 2.86 0.11 1.46", "S 1.33 -2.54 1.46", "S -1.67 2.72 1.47", "S -3.20 0.07 1.47", "S 1.34 2.74 1.46", "S -1.71 -2.55 1.46", "S -0.16 0.09 -1.74"]}, {"charge": 0, "method": "HSE06", "net_spin_μB": 2, "structure": "One Ca lies 0.90 Å outwards from a site of S, with 3 Mo at 3.13 Å and 6 S at 3.17 Å.", "largest_moments_μB": ["Mo 0.59", "Mo 0.58", "Mo 0.58", "Ca 0.13", "Mo -0.07", "Mo -0.07", "Mo -0.07"], "Bader_charges_e": ["Ca +1.49"], "one_electron_levels_in_the_gap_eV": {"HSE06": ["0.58 (×2): up, filled, 66% on Mo, 27% on S, 7% on Ca", "2.01 (×2): down, empty, 64% on Mo, 27% on S, 9% on Ca"], "r²SCAN+rVV10 with spin–orbit coupling": ["0.62: filled", "0.66: filled", "1.46: empty", "1.49: empty"]}, "nearest_atoms": ["Ca 0.00 0.00 2.34", "Mo -0.01 -1.81 -0.21", "Mo 1.56 0.90 -0.21", "Mo -1.57 0.90 -0.21", "S 1.51 -2.63 1.45", "S 3.03 -0.01 1.45", "S 1.50 2.63 1.45", "S -1.53 -2.63 1.45", "S -1.52 2.63 1.45", "S -3.05 -0.01 1.45", "S -0.01 0.00 -1.75"], "next_states_found": [{"higher_by_eV": {"HSE06": 0.16}, "net_spin_μB": 0, "structure": "One Ca lies 0.91 Å outwards and 0.16 Å sideways from a site of S, with 6 S at 3.04 (×2), 3.16 (×2) and 3.31 (×2) Å and 3 Mo at 3.06 and 3.17 (×2) Å. Its moments are opposed (a broken-symmetry state), so this isn't a true gap between multiplets."}, {"higher_by_eV": {"HSE06": 0.25}, "net_spin_μB": 0, "structure": "One Ca lies 0.93 Å outwards and 0.37 Å sideways from a site of S, with 4 S at 2.91 (×2) and 3.13 (×2) Å and 3 Mo at 3.03 and 3.21 (×2) Å."}]}, {"charge": -1, "method": "HSE06", "net_spin_μB": 1, "structure": "One Ca lies 0.80 Å outwards and 0.14 Å sideways from a site of S, with 6 S at 3.02, 3.06, 3.09, 3.14 and 3.26 (×2) Å and 3 Mo at 3.02 and 3.08 (×2) Å.", "largest_moments_μB": ["Mo 0.56", "Mo 0.35", "Mo -0.12", "Ca 0.06", "Mo 0.06"], "Bader_charges_e": ["Ca +1.43"], "one_electron_levels_in_the_gap_eV": {"HSE06": ["0.14: up, filled, 68% on Mo, 32% on S", "0.98: up, filled, 67% on Mo, 26% on S, 7% on Ca", "1.11: up, filled, 67% on Mo, 25% on S, 8% on Ca", "0.03: down, filled, 60% on Mo, 32% on S, 8% on Ca", "0.14: down, filled, 66% on Mo, 33% on S", "0.19: down, filled, 65% on Mo, 33% on S", "1.33: down, filled, 65% on Mo, 26% on S, 9% on Ca"], "r²SCAN+rVV10 with spin–orbit coupling": ["0.00: filled", "0.07 (×2): filled", "0.12 (×2): filled", "0.16: filled", "1.02: filled", "1.13: filled", "1.26: filled", "1.72: empty"]}, "charge_correction_eV": 0.61, "nearest_atoms": ["Ca 0.00 0.00 2.23", "Mo -0.14 -1.88 -0.20", "Mo -1.70 0.76 -0.21", "Mo 1.52 0.82 -0.24", "S -1.62 2.51 1.44", "S 1.41 -2.70 1.45", "S 1.44 2.53 1.43", "S -1.65 -2.71 1.45", "S -3.16 -0.12 1.45", "S 2.96 -0.08 1.44", "S -0.10 -0.09 -1.74"]}], "lowest_neutral_shapes_of_the_search": [{"method": "r²SCAN+rVV10, roughly, in the small cell", "above_the_lowest_eV": 0.0, "net_spin_μB": 2, "structure": "One Ca lies 0.88 Å outwards from a site of S, with 3 Mo at 3.12 Å and 6 S at 3.18 Å."}, {"method": "r²SCAN+rVV10, roughly, in the small cell", "above_the_lowest_eV": 0.17, "net_spin_μB": 0, "structure": "One Ca lies 0.92 Å outwards and 0.37 Å sideways from a site of S, with 4 S at 2.92 (×2) and 3.16 (×2) Å and 3 Mo at 3.02 and 3.21 (×2) Å."}, {"method": "r²SCAN+rVV10, roughly, in the small cell", "above_the_lowest_eV": 0.26, "net_spin_μB": 0, "structure": "One Ca lies 0.91 Å outwards and 0.32 Å sideways from a site of S, with 4 S at 2.91, 2.93, 3.22 and 3.26 Å and 3 Mo at 3.08, 3.10 and 3.22 Å."}, {"method": "r²SCAN+rVV10, roughly, in the small cell", "above_the_lowest_eV": 1.88, "net_spin_μB": 0, "structure": "One Ca lies 0.49 Å outwards from a site of S, with 7 S at 2.86, 3.15 (×2) and 3.19 (×4) Å and 3 Mo at 3.06 Å."}], "run_times": ["r²SCAN+rVV10 single point in our DFT code (48 atoms): 16 s on 4 vCPUs (AMD EPYC).", "r²SCAN+rVV10 rough relaxations of the search, up to eight in turn, in our DFT code, 22 runs (48 atoms): 69 to 1,396 s each on 4 vCPUs (AMD EPYC 9755).", "relaxations with a learned potential, and not DFT (48 atoms): 3 s on one shared H100.", "r²SCAN+rVV10 single point in our DFT code, 6 runs (108 atoms): 25 to 114 s each on 16 vCPUs (AMD EPYC, AMD EPYC 9755, Intel Xeon 6975P-C).", "r²SCAN+rVV10 relaxation in our DFT code, 10 runs (108 atoms): 62 to 231 s each on 16 vCPUs (AMD EPYC 9755, Intel Xeon 6975P-C, Intel Xeon Platinum 8488C).", "HSE06 single point in our DFT code (108 atoms): 13 s on one H200.", "HSE06 relaxation in our DFT code, 11 runs (108 atoms): 12 to 42 s each on one H100.", "HSE06 search for a lower electronic state in our DFT code, 4 runs (108 atoms): 33 to 48 s each on one H100.", "r²SCAN+rVV10 search for a lower electronic state in our DFT code, 5 runs (108 atoms): 316 to 962 s each on 16 vCPUs (AMD EPYC 9755).", "screened hybrid single point in our DFT code (108 atoms): 22 s on one H200.", "screened hybrid single point with a search for a lower electronic state in our DFT code, 4 runs (108 atoms): 34 to 91 s each on one H100.", "rev-vdW-DF2 single point in our DFT code (108 atoms): 21 s on 16 vCPUs (AMD EPYC).", "rev-vdW-DF2 relaxation with a search for a lower electronic state in our DFT code, 4 runs (108 atoms): 85 to 303 s each on 16 vCPUs (AMD EPYC 9755, Intel Xeon 6975P-C).", "r²SCAN+rVV10 spin–orbit single point in our DFT code (108 atoms): 10 s on one H200.", "r²SCAN+rVV10 spin–orbit single point with a search for a lower electronic state in our DFT code, 4 runs (108 atoms): 19 to 36 s each on one H100."]}